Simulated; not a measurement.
{"material": "amorphous SiO₂/largely crystalline HfO₂ with an oxide layer of 75% Ta and 25% Pm", "family": "dipole layers between amorphous silica and largely crystalline hafnia", "design": {"dopant": "Pm", "codopant": "Ta", "share": 75}, "added_cations_1e14_per_cm2": {"Pm": 1.81, "Ta": 5.44}, "method": "Learned potentials made this structure. NEP89 quenched the two films, and PET-MAD relaxed them, and then, with every mass set to 25 u, melted the middle of the stack at 5000 K, held it at 3200 K for 4.5 ps, cooled it to 1400 K in 9 ps and then to 100 K, and relaxed it. r²SCAN in our DFT code at 500 eV (PAW, Γ point, dipole correction) then relaxed it for up to 12 steps, towards 0.12 eV/Å. Atoms tagged 0 stayed where the potentials put them, and those tagged 2 moved as one body. The undoped stacks' and crystalline oxides' values were calculated beforehand in our DFT code, with the same PAW files. A threshold shift is the vacuum step of a blank, which is the same stack with a layer of HfO₂, less this stack's. The learned potential is poor for open 4f shells, so it melted La in place of Pm, and only the DFT relaxation tells the two apart. There Pm is trivalent, with its 4f electrons held in the core, so their levels are left out of the gap.", "check_against_measurements": "This method missed its check: for six elements, differences between mean shifts were 0.32 V off, where 0.25 was allowed and predicting no change gives 0.44. That supports a large change's direction, and not its size. The other quantities are unchecked. No measured shift was compared for Pm.", "limits": "There is no silicon channel, gate metal or fixed charge, and the layer was put at the interface by hand. The potentials have no explicit long-range electrostatics. PET-MAD's energies favour large dipoles more than r²SCAN's do, so it probably exaggerates differences between layers. The slab's free faces can set its gap. The melt's height is fixed by an assumed volume for each oxide, which the added thickness mostly repeats.", "note": "This is one small glass. Its step scatters from glass to glass by 0.6 to 1.2 V, depending on the layer, so only the mean of many is a prediction. A state's shares are as our DFT code divides it among the atoms, and another division would give other shares.", "caution": "Some of these results are doubtful; see the notes after them.", "zero_of_the_shifts": "The blank only adds HfO₂ to HfO₂, which should shift nothing, yet its vacuum step lies 0.26 ± 0.05 V from that of the stack with no layer, for an unknown cause. So the zero of these shifts is unsure by about that much, and those from the blank were mostly more negative than the measured ones. This layer's mean shift is negative from the blank and positive from the stack with no layer, so the calculation doesn't show which way it moves a threshold.", "threshold_shift_of_all_cells_V": {"mean": -0.23, "standard_error": 0.068, "cells": 128, "mean_from_the_stack_with_no_layer": 0.035}, "r2SCAN": {"vacuum_step_hafnia_less_silica_eV": -1.887, "slab_gap_eV": 4.046, "highest_filled_state_shares": {"Si": 0.02, "O": 0.94, "Hf": 0.0, "Ta": 0.02, "Pm": 0.01}, "lowest_empty_state_shares": {"Si": 0.0, "O": 0.38, "Hf": 0.59, "Ta": 0.03, "Pm": 0.0}, "threshold_shift_V": 0.287, "largest_force_left_eV_per_angstrom": 0.115, "dopants": {"Pm": {"effective_coordination_number": 5.19, "oxygen_bond_angstrom": 2.351, "share_of_its_oxygens_on_Si": 0.17, "share_of_its_oxygens_on_Hf": 0.5}, "Ta": {"effective_coordination_number": 4.64, "oxygen_bond_angstrom": 1.912, "share_of_its_oxygens_on_Si": 0.21, "share_of_its_oxygens_on_Hf": 0.38}}, "Si_O_Si_bridges": 45, "oxygens_on_one_Si": 6, "O_O_bonds": 0}, "structure_from_the_learned_potentials": {"cell_angstrom": [10.5, 10.5, 30.0], "elements": "Si Si Si Si O Si O O O O O O O O Si O Si O O O O Si Si O Si O Si Si O Si O Si O O Si O O Si Si O Si O O O Si O Si O O O O O O O O Si O O O Si O O O O O O Si O O O Si O O O O Hf Hf Hf O O Hf O Hf O Hf O O Hf O O Hf Hf O O Hf Hf O O Hf Hf O O O O Hf O O Hf O Hf O O Hf O O O O O O O Hf O O O O Hf Hf O O O O O Hf Hf O O O O O O O O Hf Hf Ta O O Ta O O Ta O O O Pm O Ta O O O O Ta Pm O Ta O O O O O", "tags": "10110101010010101001100110010000001010010001110011011111001011010101111012222222211112211112212111111122111221212121221211121121221112221212222211111111111111111111111111", "positions_angstrom": [[5.879, 0.461, 13.651], [0.029, 0.477, 6.454], [4.246, 1.187, 11.211], [1.389, 1.129, 10.123], [0.359, 4.674, 5.815], [9.421, 2.639, 11.242], [9.82, 3.483, 7.837], [8.932, 1.276, 11.937], [0.684, 6.24, 8.025], [6.925, 10.364, 12.517], [0.181, 1.954, 5.803], [3.672, 9.9, 8.107], [10.145, 7.559, 10.233], [10.15, 7.222, 5.826], [4.422, 3.876, 9.753], [7.643, 7.976, 5.904], [10.318, 6.157, 9.4], [6.54, 6.491, 7.702], [8.519, 3.264, 5.534], [4.872, 10.462, 10.331], [1.1, 8.4, 12.269], [5.299, 6.483, 8.714], [2.772, 0.63, 7.505], [9.347, 0.881, 15.785], [8.3, 10.314, 11.649], [7.267, 3.893, 7.757], [9.726, 9.904, 8.975], [1.926, 4.89, 11.323], [4.418, 3.445, 8.206], [9.18, 8.419, 6.331], [9.658, 9.838, 5.655], [4.358, 3.107, 6.635], [4.987, 6.878, 5.623], [2.139, 1.494, 8.733], [9.334, 5.117, 13.3], [1.559, 10.446, 6.663], [3.561, 8.353, 13.029], [0.732, 6.16, 6.395], [6.57, 6.749, 6.114], [5.225, 7.994, 9.326], [3.713, 6.039, 6.286], [9.44, 8.628, 7.95], [3.912, 6.239, 7.89], [4.881, 2.586, 10.637], [4.191, 9.234, 9.521], [2.593, 6.321, 11.682], [8.556, 4.02, 8.712], [9.779, 0.637, 7.899], [4.634, 1.031, 12.756], [9.771, 6.5, 12.588], [2.232, 6.563, 5.893], [0.384, 2.299, 10.614], [5.336, 5.258, 9.814], [7.812, 5.417, 13.806], [8.432, 3.132, 10.05], [10.136, 7.88, 11.844], [7.074, 5.351, 5.464], [8.817, 5.601, 9.035], [9.385, 3.796, 12.372], [9.993, 3.36, 6.226], [0.571, 5.156, 10.442], [2.614, 1.049, 11.179], [3.708, 4.437, 5.938], [0.57, 10.21, 9.887], [3.584, 1.677, 6.546], [1.676, 4.056, 12.702], [7.146, 3.866, 6.132], [2.935, 4.164, 10.301], [2.978, 8.624, 10.418], [8.441, 10.073, 10.013], [2.579, 7.924, 11.824], [5.812, 2.971, 5.902], [10.257, 2.94, 19.128], [0.78, 6.717, 24.484], [7.783, 6.716, 24.476], [4.282, 0.098, 23.006], [6.032, 2.762, 24.106], [7.782, 0.1, 23.008], [6.032, 4.233, 22.714], [9.534, 6.761, 22.521], [9.531, 2.762, 24.113], [1.216, 8.033, 17.629], [4.439, 9.588, 18.865], [7.791, 5.582, 20.836], [0.57, 9.498, 18.806], [6.033, 6.76, 22.521], [9.533, 4.233, 22.722], [4.241, 4.479, 19.306], [5.984, 4.279, 15.839], [2.56, 6.197, 19.212], [7.712, 9.539, 19.273], [7.783, 5.347, 23.003], [7.778, 3.91, 24.534], [0.601, 5.573, 20.831], [0.782, 5.349, 23.009], [7.611, 4.367, 18.962], [2.47, 9.397, 19.537], [9.386, 5.57, 18.765], [0.851, 4.688, 19.003], [2.799, 1.527, 20.165], [1.158, 5.495, 17.181], [2.929, 3.289, 15.193], [2.529, 1.513, 22.524], [2.531, 9.486, 22.722], [9.442, 1.657, 20.45], [6.17, 8.375, 18.801], [0.51, 8.247, 20.569], [0.78, 0.1, 23.009], [6.034, 1.51, 22.523], [6.045, 7.0, 20.41], [2.528, 6.764, 22.525], [7.788, 8.156, 20.761], [4.282, 5.348, 23.005], [3.623, 0.99, 18.422], [4.284, 6.714, 24.479], [4.398, 0.318, 20.831], [9.531, 9.484, 22.717], [4.283, 3.907, 24.532], [5.768, 3.168, 18.695], [6.033, 9.482, 22.717], [5.97, 1.758, 20.305], [2.532, 9.898, 15.205], [9.282, 8.369, 18.635], [0.781, 1.467, 24.484], [5.22, 7.047, 14.941], [9.414, 6.926, 20.369], [2.532, 2.762, 24.109], [7.796, 0.364, 20.881], [7.78, 9.158, 24.534], [0.779, 9.16, 24.535], [4.301, 2.85, 20.7], [4.425, 5.616, 20.94], [2.443, 7.568, 20.623], [2.531, 8.012, 24.11], [4.283, 9.157, 24.533], [0.782, 3.91, 24.536], [7.759, 2.893, 20.361], [7.782, 1.467, 24.483], [4.359, 8.185, 20.492], [4.281, 1.465, 24.478], [2.532, 4.234, 22.72], [9.531, 1.513, 22.527], [6.032, 8.01, 24.106], [9.531, 8.011, 24.107], [6.612, 5.842, 15.229], [0.904, 1.522, 14.141], [0.424, 3.038, 16.327], [0.707, 10.49, 15.387], [9.105, 9.04, 12.252], [3.913, 8.356, 17.175], [3.868, 8.517, 14.887], [10.365, 8.913, 15.119], [0.8, 0.71, 20.618], [10.343, 4.875, 14.557], [4.881, 2.39, 16.345], [6.051, 5.639, 18.93], [9.661, 1.995, 17.202], [6.181, 0.389, 18.784], [2.39, 3.406, 19.265], [8.209, 3.14, 17.405], [3.884, 5.175, 17.355], [2.771, 6.675, 17.145], [10.004, 6.923, 16.334], [9.248, 0.513, 18.736], [1.277, 3.336, 14.502], [7.724, 6.518, 16.495], [0.858, 0.389, 17.271], [5.298, 9.726, 14.579], [6.236, 1.579, 14.731], [2.536, 7.032, 15.323]]}, "structure_after_r2SCAN": {"cell_angstrom": [10.5, 10.5, 30.0], "elements": "Si Si Si Si O Si O O O O O O O O Si O Si O O O O Si Si O Si O Si Si O Si O Si O O Si O O Si Si O Si O O O Si O Si O O O O O O O O Si O O O Si O O O O O O Si O O O Si O O O O Hf Hf Hf O O Hf O Hf O Hf O O Hf O O Hf Hf O O Hf Hf O O Hf Hf O O O O Hf O O Hf O Hf O O Hf O O O O O O O Hf O O O O Hf Hf O O O O O Hf Hf O O O O O O O O Hf Hf Ta O O Ta O O Ta O O O Pm O Ta O O O O Ta Pm O Ta O O O O O", "tags": "10110101010010101001100110010000001010010001110011011111001011010101111012222222211112211112212111111122111221212121221211121121221112221212222211111111111111111111111111", "positions_angstrom": [[5.979, 0.45, 13.58], [0.029, 0.477, 6.454], [4.277, 1.175, 11.194], [1.416, 1.101, 10.12], [0.359, 4.674, 5.815], [9.474, 2.617, 11.198], [9.82, 3.483, 7.837], [8.991, 1.261, 11.909], [0.684, 6.24, 8.025], [6.981, 10.332, 12.44], [0.181, 1.954, 5.803], [3.672, 9.9, 8.107], [10.205, 7.562, 10.228], [10.15, 7.222, 5.826], [4.442, 3.877, 9.74], [7.643, 7.976, 5.904], [10.317, 6.16, 9.388], [6.54, 6.491, 7.702], [8.519, 3.264, 5.534], [4.911, 10.467, 10.3], [1.22, 8.458, 12.241], [5.299, 6.483, 8.714], [2.772, 0.63, 7.505], [9.548, 0.823, 15.439], [8.368, 10.298, 11.623], [7.267, 3.893, 7.757], [9.726, 9.904, 8.975], [1.952, 4.912, 11.207], [4.418, 3.445, 8.206], [9.18, 8.419, 6.331], [9.658, 9.838, 5.655], [4.358, 3.107, 6.635], [4.987, 6.878, 5.623], [2.139, 1.494, 8.733], [9.497, 5.101, 13.213], [1.559, 10.446, 6.663], [3.791, 8.324, 12.791], [0.732, 6.16, 6.395], [6.57, 6.749, 6.114], [5.25, 7.996, 9.322], [3.713, 6.039, 6.286], [9.44, 8.628, 7.95], [3.912, 6.239, 7.89], [4.881, 2.599, 10.65], [4.226, 9.244, 9.489], [2.612, 6.346, 11.542], [8.556, 4.02, 8.712], [9.779, 0.637, 7.899], [4.695, 0.989, 12.729], [9.983, 6.515, 12.593], [2.232, 6.563, 5.893], [0.425, 2.288, 10.569], [5.354, 5.256, 9.812], [7.938, 5.394, 13.564], [8.444, 3.122, 10.046], [10.256, 7.905, 11.832], [7.074, 5.351, 5.464], [8.817, 5.601, 9.035], [9.544, 3.772, 12.314], [9.993, 3.36, 6.226], [0.559, 5.127, 10.395], [2.647, 1.016, 11.171], [3.708, 4.437, 5.938], [0.569, 10.2, 9.887], [3.584, 1.677, 6.546], [1.777, 4.081, 12.582], [7.146, 3.866, 6.132], [2.933, 4.171, 10.189], [2.963, 8.65, 10.302], [8.447, 10.053, 9.997], [2.659, 7.938, 11.712], [5.812, 2.971, 5.902], [10.505, 2.88, 18.799], [1.068, 6.691, 24.104], [8.071, 6.691, 24.097], [4.571, 0.072, 22.626], [6.32, 2.737, 23.727], [8.07, 0.074, 22.628], [6.32, 4.207, 22.334], [9.822, 6.736, 22.141], [9.819, 2.736, 23.734], [1.492, 7.89, 17.348], [4.725, 9.538, 18.483], [8.071, 5.543, 20.447], [0.86, 9.408, 18.44], [6.322, 6.735, 22.141], [9.821, 4.208, 22.343], [4.488, 4.417, 18.995], [6.273, 4.234, 15.661], [2.852, 6.094, 18.869], [7.985, 9.475, 18.898], [8.071, 5.322, 22.624], [8.066, 3.884, 24.154], [0.875, 5.508, 20.461], [1.071, 5.324, 22.63], [7.865, 4.332, 18.572], [2.756, 9.372, 19.17], [9.677, 5.52, 18.389], [1.104, 4.589, 18.646], [3.065, 1.457, 19.79], [1.421, 5.383, 16.83], [3.147, 3.185, 14.938], [2.817, 1.488, 22.144], [2.819, 9.46, 22.343], [9.699, 1.603, 20.092], [6.451, 8.311, 18.412], [0.809, 8.185, 20.209], [1.068, 0.074, 22.63], [6.322, 1.484, 22.144], [6.327, 6.958, 20.031], [2.816, 6.738, 22.146], [8.072, 8.11, 20.386], [4.57, 5.323, 22.625], [3.917, 0.959, 18.033], [4.572, 6.689, 24.1], [4.678, 0.276, 20.451], [9.819, 9.459, 22.338], [4.571, 3.882, 24.152], [6.021, 3.112, 18.343], [6.321, 9.456, 22.337], [6.249, 1.712, 19.93], [2.696, 9.785, 14.91], [9.564, 8.295, 18.27], [1.07, 1.442, 24.105], [5.441, 6.995, 14.722], [9.706, 6.875, 19.996], [2.82, 2.736, 23.73], [8.067, 0.312, 20.513], [8.069, 9.133, 24.154], [1.067, 9.134, 24.155], [4.572, 2.8, 20.346], [4.695, 5.606, 20.584], [2.745, 7.515, 20.24], [2.819, 7.987, 23.731], [4.571, 9.131, 24.154], [1.07, 3.884, 24.157], [8.028, 2.85, 19.968], [8.07, 1.442, 24.104], [4.65, 8.152, 20.108], [4.569, 1.44, 24.099], [2.82, 4.209, 22.341], [9.82, 1.487, 22.147], [6.321, 7.985, 23.727], [9.819, 7.986, 23.727], [6.842, 5.807, 15.046], [1.103, 1.479, 13.87], [0.695, 2.936, 16.132], [0.891, 10.38, 15.058], [9.207, 9.05, 12.237], [4.132, 8.244, 16.868], [4.085, 8.443, 14.654], [10.532, 8.788, 14.939], [1.07, 0.658, 20.258], [10.46, 4.841, 14.496], [5.021, 2.471, 16.141], [6.288, 5.583, 18.572], [9.86, 1.892, 16.882], [6.458, 0.327, 18.431], [2.641, 3.32, 18.933], [8.46, 3.087, 17.058], [4.11, 4.997, 17.014], [3.021, 6.533, 16.801], [10.253, 6.823, 16.125], [9.499, 0.454, 18.381], [1.465, 3.268, 14.325], [8.025, 6.432, 16.283], [1.093, 0.297, 16.917], [5.491, 9.686, 14.511], [6.366, 1.566, 14.637], [2.764, 6.921, 14.998]]}, "notes_on_the_results": {"known_limit": "Where our DFT code holds a lanthanide's 4f shell in the core, it uses pslibrary's PAW files with an added f projector. That projector was set by agreement with VASP, so a repeat in VASP isn't wholly independent. "}, "run_times": ["melt and quench of 2 cells with the learned potential PET-MAD, 64 runs (170 atoms): 2,063 to 6,745 s each on 4 vCPUs (AMD EPYC, Intel Xeon).", "r²SCAN relaxation in our DFT code, 128 runs (170 atoms): 132 to 729 s each on 16 vCPUs (AMD EPYC, Intel Xeon).", "HSE06 single point in our DFT code, 4 runs (170 atoms): 686 to 1,830 s each on 16 vCPUs (AMD EPYC, Intel Xeon)."]}